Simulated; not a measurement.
{"title": "The binding of Mo–P pairs in Cu", "host": {"structure": "face-centred cubic", "space_group": "Fm-3m (225)", "sites_in_the_supercell": 108, "its_shortest_side_Å": 10.7}, "method": "Plane-wave PAW DFT in VASP 6.6.1, at 0 K and with no zero-point energy, in one periodic supercell of the ideal crystal. The learned potential PET-MAD proposed starts, and r²SCAN relaxed them. PBEsol and RPBE are single points on those structures, scaled to each one's own volume, and might themselves prefer others. All three share r²SCAN's corrections for a denser k-mesh and for elastic images. Relaxations were at a fixed lattice, at 420 eV on a 2×2×2 shifted mesh. The pairs' began shaken, and any symmetry that they nearly ended with was then made exact. The guests' values are from final single points at 500 eV, on a 4×4×4 shifted mesh, with Gaussian smearing of 0.2 eV extrapolated to none. The denser mesh is 6×6×6 shifted, with r²SCAN's density held, so VASP warns of its stress and forces, which aren't used. The potential relaxed 16 placings of the pair, and r²SCAN 3 of those: the nearest few, and the potential's lowest. So a lower form, or a bound one further apart, can have been missed. Sites are compared without the correction for images, with a replaced atom going to the bulk. Alone, Mo was relaxed with spin. No lone moment over 0.15 μB lasted, and the pairs ran without spin. A run with spin began with a few cycles of PBEsol+U, which aren't meant to converge, so that its moments started full. No value has a U.", "definitions": "A binding energy is the total energy of the two lone guests' cells, less that of the pair's cell and the perfect one, so it's positive where they attract. It's corrected for each cell's elastic energy with its periodic images, by point dipoles in an anisotropic continuum, from r²SCAN's stresses and stiffness in all three methods. Each guest is on the site that r²SCAN found lowest for it alone, of those listed as tried, and may shift in a pair. Only the lowest place of each sort is given, and another, such as a second kind of void, can lie within 0.03 eV. The host lacks only the atoms that the guests replace. No further vacancy, antisite or third guest takes part, and nothing precipitates, though any of those may lie far lower. Spins are collinear, with no spin–orbit coupling. A relaxation volume is that by which the free crystal would swell, and a moment is that in the atom's own sphere. A guest's neighbours are the host's atoms up to 0.35 Å beyond its nearest. A lone guest's offset of under 0.1 Å from its site may only be left from a shaken start.", "lab_check": "Pairs of two substitutional guests narrowly missed one of our marks against measurements. For five first-neighbour pairs of In in Cu and Ag, measured by perturbed angular correlation (tabulated by Baumvol et al., Phys. Rev. B 22, 5115), r²SCAN's mean error is 0.032 eV, or 29% of their mean binding, where the mark was 30%. But its mean error in their differences is 78% of the mean difference, where the mark was 70%. The sign is right in those five, and in five of six others of In in Ag (measured by Sternik and Królas). The sixth, In–Mn, attracts in the lab, while r²SCAN finds next to no binding. No other host, and no non-metal guest, was checked.", "known_errors": "The cell's size is probably the largest error. Going from 108 to 256 atoms moved r²SCAN's binding energy of the closest pair by 0.004 eV (2%) for Al–Al in Cu and 0.005 (10%) for Cu–Cu in Al, but by 0.08 (48%) for Ti–O in Al, whose greatest fell by 0.06 (60%). So one of under about 0.1 eV may be the cell's, even where the methods agree. Relaxing at the coarser settings can leave 0.02 eV, which is 20% of a weak binding of 0.1 eV. In five cases, denser meshes moved r²SCAN's by up to 0.024 eV (at most 14% of a case's largest), and the other two methods', with the shared correction, by up to 0.04 (at most 42%). In two, a higher cutoff with harder datasets moved them by up to 0.008 eV (5%). Those tests moved a lone guest's relaxation volume by up to 1.3 Å³ (20%). A harder search with the same potential, from another seed, found no lower pair in 6 of 6 cases. All these tests were in Al or Cu, but for one of the self-consistent mesh in Mo. Halving the smearing moves a binding energy by 0.005 eV on average (5% of a weak one), and by up to 0.025. No second code has repeated these values.", "host's_volume_per_atom_Å³": {"r²SCAN": 11.39, "PBEsol": 11.31, "RPBE": 12.41}, "lone_guests_in_r²SCAN": {"Mo": {"site": "in place of Cu", "neighbours_Å": "12 Cu at 2.57", "off_its_site_Å": 0.0, "Bader_charge": 0.54, "moment_μB": 0.01, "relaxation_volume_Å³": 5.7, "principal_elastic_dipoles_eV": [5.8, 5.8, 5.8]}, "P": {"site": "in place of Cu", "other_sites_tried_eV_above_it": {"between the sites": 2.35}, "neighbours_Å": "12 Cu at 2.53", "off_its_site_Å": 0.0, "Bader_charge": -0.57, "relaxation_volume_Å³": 1.1, "principal_elastic_dipoles_eV": [1.2, 1.2, 1.2]}}, "pairs": [{"distance_Å": 2.43, "binding_energy_eV": {"r²SCAN": 0.437, "PBEsol": 0.434, "RPBE": 0.466}, "of_which_the_corrections_eV": {"for_images": 0.005, "to_the_densest_mesh": -0.001}, "r²SCAN": {"their_sites'_distance_Å": 2.53, "shared_neighbours": 4, "change_in_relaxation_volume_Å³": -0.1, "host's_largest_move_Å": 0.12, "Mo": {"neighbours_Å": "6 Cu at 2.58, 4 Cu at 2.62, 1 Cu at 2.66", "off_its_site_Å": 0.13, "Bader_charge": 0.59}, "P": {"neighbours_Å": "1 Cu at 2.48, 2 Cu at 2.49, 4 Cu at 2.52, 4 Cu at 2.64", "off_its_site_Å": 0.03, "Bader_charge": -0.58}}}, {"distance_Å": 3.58, "binding_energy_eV": {"r²SCAN": -0.133, "PBEsol": -0.103, "RPBE": -0.065}, "of_which_the_corrections_eV": {"for_images": 0.003, "to_the_densest_mesh": 0.0}, "r²SCAN": {"their_sites'_distance_Å": 3.57, "shared_neighbours": 4, "change_in_relaxation_volume_Å³": 0.2, "host's_largest_move_Å": 0.05, "Mo": {"neighbours_Å": "4 Cu at 2.56, 4 Cu at 2.58, 4 Cu at 2.59", "off_its_site_Å": 0.03, "Bader_charge": 0.54}, "P": {"neighbours_Å": "4 Cu at 2.52, 8 Cu at 2.54", "off_its_site_Å": 0.02, "Bader_charge": -0.54}}}, {"distance_Å": 4.46, "binding_energy_eV": {"r²SCAN": 0.074, "PBEsol": 0.079, "RPBE": 0.094}, "of_which_the_corrections_eV": {"for_images": 0.003, "to_the_densest_mesh": -0.002}, "r²SCAN": {"their_sites'_distance_Å": 4.37, "shared_neighbours": 2, "change_in_relaxation_volume_Å³": 0.1, "host's_largest_move_Å": 0.06, "Mo": {"neighbours_Å": "3 Cu at 2.56, 6 Cu at 2.57, 1 Cu at 2.58, 2 Cu at 2.59", "off_its_site_Å": 0.02, "Bader_charge": 0.55}, "P": {"neighbours_Å": "3 Cu at 2.49, 2 Cu at 2.51, 2 Cu at 2.53, 4 Cu at 2.55, 1 Cu at 2.56", "off_its_site_Å": 0.06, "Bader_charge": -0.56}}}], "greatest_binding_energy_of_these_eV": {"r²SCAN": 0.437, "PBEsol": 0.434, "RPBE": 0.466}, "the_methods'_agreement": {"the_closest_form": "attracts in r²SCAN, PBEsol and RPBE", "each_method's_lowest_form": "attracts in r²SCAN, PBEsol and RPBE", "methods_that_prefer_another_form_than_r²SCAN's_by_over_0.02_eV": "none"}, "pairing_constant": {"about": "The number of pairs over the product of the lone guests' numbers, all three counted per host atom, in a dilute solution at equilibrium. It's summed over the listed forms that bind, each by its number of orientations, and has no vibrational or magnetic entropy, so it's good only to an order of magnitude at best. It's less sure where a lone guest rattles on its site, as F does in Cu, whose 24 orientations could as well count as one. The guests may not move fast enough to reach it.", "log10_at_100_°C": {"r²SCAN": 7.0, "PBEsol": 6.9, "RPBE": 7.4}, "log10_at_400_°C": {"r²SCAN": 4.4, "PBEsol": 4.3, "RPBE": 4.6}}, "atoms_near_r²SCAN's_lowest_pair_Å": "Mo 0.00 0.00 0.00; P 1.72 -1.72 0.00; Cu 3.47 -3.47 0.00; Cu 3.44 0.08 0.00; Cu -0.08 -3.44 0.00; Cu 1.70 -3.49 1.80; Cu 1.70 -3.49 -1.80; Cu 3.49 -1.70 1.80; Cu 3.49 -1.70 -1.80; Cu 1.74 0.12 1.90; Cu 1.74 0.12 -1.90; Cu -0.12 -1.74 1.90; Cu -0.12 -1.74 -1.90; Cu 1.72 1.92 0.00; Cu -1.92 -1.72 0.00; Cu -1.89 0.08 1.81; Cu -0.08 1.89 1.81; Cu -1.89 0.08 -1.81; Cu -0.08 1.89 -1.81; Cu -1.88 1.88 0.00", "run_times": ["a reference's energy against its size, by r²SCAN in VASP (1 atoms): 138 s on 32 vCPUs (AMD EPYC).", "a reference's energy against its size, by PBEsol in VASP (1 atoms): 50 s on 32 vCPUs (AMD EPYC).", "a reference's energy against its size, by RPBE in VASP (1 atoms): 55 s on 32 vCPUs (AMD EPYC).", "a relaxation by r²SCAN at the quick settings, in VASP, 12 runs (108 to 109 atoms): 539 to 5,994 s each on 32 vCPUs (AMD EPYC, Intel Xeon).", "the strained host, for its stiffness, by r²SCAN in VASP, 6 runs (1 atoms): 391 to 592 s each on 32 vCPUs (AMD EPYC).", "tests of the perfect cell for a distortion and a moment, by r²SCAN in VASP (108 atoms): 4,659 s on 32 vCPUs (AMD EPYC).", "a single point by r²SCAN at the final settings, and on a denser mesh with its density held, in VASP, 8 runs (108 to 109 atoms): 1,331 to 13,650 s each on 32 vCPUs (AMD EPYC, Intel Xeon).", "a search with the learned potential PET-MAD, 5 runs: 32 to 179 s each on 8 vCPUs (AMD EPYC, Intel Xeon).", "a single point by PBEsol at the final settings, in VASP, 6 runs (108 atoms): 366 to 3,102 s each on 32 vCPUs (AMD EPYC, Intel Xeon).", "a single point by RPBE at the final settings, in VASP, 6 runs (108 atoms): 449 to 3,209 s each on 32 vCPUs (AMD EPYC, Intel Xeon)."]}